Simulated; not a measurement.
{"formula": "SrCl2·2H2O", "space_group": "C2/c", "property": "Seebeck coefficient against doping and temperature", "of": {"carriers": "electrons"}, "method": {"name": "Boltzmann equation at a constant relaxation time, on r²SCAN's bands with spin–orbit coupling and without rVV10", "program": "The DFT code and BoltzTraP2 26.3.1", "known_error": "In our only tests with gaps over 1 eV in r²SCAN, on three oxides and TiCoSb, whose gaps reach 2.2 eV, it fell short of all 14 measured coefficients, typically by a third."}, "notes": ["BoltzTraP2 interpolated the bands from 205 k-points that symmetry leaves distinct, and misses further points near the edges by about 1 meV.", "Each mass is that of one parabolic band with as many electrons and the same conductivity or Seebeck coefficient.", "The values without an axis are for grains of all orientations side by side. In so low a symmetry the axes are the conductivity's principal ones, which are found anew at each doping and temperature.", "While one sign of carrier conducts, the coefficient depends on how the relaxation time changes with energy, and not on its length. The second set of values has scattering in proportion to the density of states, which in doped crystals missed measurements by more, nearly always falling short, and sometimes had the wrong sign.", "The highest power factor is sought among the dopings of 10¹⁷ to 10²¹ per cm³ that give the coefficient the carriers' own sign, and leave the Fermi level within 0.5 eV of the gap.", "Doping only moves the Fermi level in the static crystal's bands, which is crude at 10²¹ per cm³. Phonon drag and polarons are left out, and whether the crystal can be so doped or so heated isn't calculated.", "The remaining notes are on the crystal's structure and ground state.", "The gap in r²SCAN+rVV10 is typically 20 to 30% too narrow, by our tests."], "caution": "Some of these results are doubtful; see the notes after them.", "values": {"net_doping_per_cm3": [1e+18, 1e+19, 1e+20, 1e+21], "seebeck_coefficient_microvolt_per_K": {"300 K": [-378, -190, -57, null], "600 K": [-468, -274, -106, null], "900 K": [-522, -325, -146, null]}, "seebeck_coefficient_with_scattering_by_density_of_states_microvolt_per_K": {"300 K": [-329, -149, -35, null], "600 K": [-419, -227, -71, null], "900 K": [-471, -276, -103, null]}, "seebeck_coefficient_by_axis_microvolt_per_K": {"best conducting": {"300 K": [-378, -190, -57, null], "600 K": [-469, -274, -107, null], "900 K": [-522, -326, -146, null]}, "second": {"300 K": [-378, -190, -57, null], "600 K": [-468, -273, -106, null], "900 K": [-521, -324, -145, null]}, "third": {"300 K": [-378, -190, -57, null], "600 K": [-469, -274, -107, null], "900 K": [-522, -326, -146, null]}}, "conductivity_over_relaxation_time_1e18_per_ohm_m_s": {"300 K": [0.068, 0.67, 6.4, null], "600 K": [0.066, 0.66, 6.3, null], "900 K": [0.064, 0.64, 6.1, null]}, "conductivity_over_relaxation_time_by_axis_1e18_per_ohm_m_s": {"best conducting": {"300 K": [0.07, 0.7, 6.6, null], "600 K": [0.068, 0.68, 6.5, null], "900 K": [0.066, 0.66, 6.4, null]}, "second": {"300 K": [0.068, 0.67, 6.3, null], "600 K": [0.065, 0.65, 6.2, null], "900 K": [0.063, 0.63, 6.0, null]}, "third": {"300 K": [0.066, 0.66, 6.2, null], "600 K": [0.064, 0.64, 6.2, null], "900 K": [0.062, 0.62, 6.0, null]}}, "fermi_level_above_the_conduction_band_bottom_eV": {"300 K": [-0.05, 0.02, 0.18, null], "600 K": [-0.15, -0.02, 0.17, null], "900 K": [-0.28, -0.09, 0.15, null]}, "conductivity_mass_in_electron_masses": {"300 K": [0.42, 0.42, 0.44, null], "600 K": [0.43, 0.43, 0.45, null], "900 K": [0.44, 0.44, 0.46, null]}, "seebeck_mass_in_electron_masses": {"300 K": [0.41, 0.41, 0.42, null], "600 K": [0.41, 0.41, 0.42, null], "900 K": [0.42, 0.42, 0.42, null]}, "highest_power_factor_over_relaxation_time_1e10_W_per_m_K2_s": {"300 K": 2.6, "600 K": 7.3, "900 K": 13}, "doping_at_that_power_factor_per_cm3": {"300 K": 2e+19, "600 K": 6e+19, "900 K": 1e+20}, "seebeck_coefficient_at_that_power_factor_microvolt_per_K": {"300 K": -130, "600 K": -135, "900 K": -138}, "gap_of_these_bands_eV": 5.96}, "structure": {"cell": {"a": 11.596, "b": 6.359, "c": 6.633, "beta": 106.23}, "sites": [["Sr", "4e", 0, 0.2391, 0.25], ["O", "8f", 0.1094, 0.0837, 0.9734], ["H", "8f", 0.1222, 0.1966, 0.8799], ["H", "8f", 0.1904, 0.0466, 0.057], ["Cl", "8f", 0.1477, 0.4068, 0.6564]], "relaxed_in": "r²SCAN+rVV10", "starting_structure": "a measured one, of the deuterated compound, from the Crystallography Open Database"}, "ground_state": {"method": "r²SCAN+rVV10", "program": "dft", "energy_above_hull_meV_per_atom": 0, "magnetic_order": "none"}, "notes_on_the_results": {"notes": ["The bands have a gap of 5.96 eV, against a gap of 5.97 eV without spin–orbit coupling.", "Within 0.3 eV of their bottom, the conduction bands have minima at Γ (one valley).", "A null Seebeck coefficient at one doping is where the Fermi level would lie over 0.5 eV beyond the gap, which wasn't calculated."]}, "run_times": {"this_property": ["r²SCAN single point (18 atoms, 48 k-points): 7 s on 4 vCPUs (AMD EPYC).", "r²SCAN single point (18 atoms, 180 k-points): 5 s on 16 vCPUs (AMD EPYC).", "r²SCAN single point with band energies (18 atoms, 48 k-points, bands at 92 k-points): 8 s on 16 vCPUs (AMD EPYC).", "r²SCAN single point with band energies (18 atoms, 48 k-points, bands at 5 k-points): 7 s on 4 vCPUs (AMD EPYC).", "r²SCAN+SOC single point with band energies, 3 runs (18 atoms, 48 k-points): from 15 s (bands at 48 k-points) to 30 s (bands at 130 k-points) on 16 vCPUs (AMD EPYC), summing to 61 s.", "BoltzTraP2, band interpolation and Boltzmann transport (18 atoms, 10 bands, 205 irreducible k-points): 6 s on 4 vCPUs (Intel Xeon).", "BoltzTraP2, band interpolation and search for valleys (18 atoms, 10 bands, 205 irreducible k-points): 2 s on 4 vCPUs (Intel Xeon).", "Together these used 21 vCPU-minutes."]}}